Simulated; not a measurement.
{"formula": "K3Pu(BO3)2", "space_group": "C2/m", "property": "magnetic ordering temperature, exchange couplings and magnons", "method": {"name": "r²SCAN+U (U = 1 eV on Pu) fit to collinear orders' energies, with a classical Monte Carlo", "program": "The DFT code and UppASD 6.0.2", "known_error": "Our tests had too few crystals with such spins to give its error."}, "notes": ["These values belong to the calculated collinear order, which may well not be the real one, and another order would have others.", "The couplings are from the energies of collinear orders, with the relaxed crystal held. 10 runs were made, in cells of up to 24 atoms. The k-meshes have 24 to 36 points.", "The Curie–Weiss temperature is much rougher than an ordering temperature, and can have the wrong sign where couplings compete.", "With the same couplings, quantum spins S would have mean-field and Curie–Weiss temperatures (S + 1)/S times as large as these classical ones.", "With a U the couplings and magnons may still be too strong. Classical spins order too low, which can hide that in the temperature.", "The remaining notes are on the crystal's structure and ground state.", "An order of f orbitals can distort a crystal far more here than it really does.", "With spin–orbit coupling a gap in r²SCAN+U is usually too narrow, so it needn't be nearer the real one than the gap without.", "r²SCAN+U can choose the wrong magnetic order, or give one to a crystal that really has none."], "caution": "Some of these results are doubtful; see the notes after them.", "values": {"curie_temperature_K": null}, "structure": {"cell": {"a": 9.664, "b": 5.613, "c": 6.835, "beta": 96.85}, "sites": [["K", "2a", 0, 0, 0], ["K", "4i", 0.3368, 0, 0.7605], ["Pu", "2c", 0, 0, 0.5], ["B", "4i", 0.3351, 0, 0.2877], ["O", "4i", 0.1979, 0, 0.3262], ["O", "8j", 0.0958, 0.2868, 0.7322]], "relaxed_in": "r²SCAN+U (U = 1 eV on Pu)", "starting_structure": "a calculated one from the Alexandria database"}, "ground_state": {"method": "r²SCAN+U", "program": "dft", "energy_above_hull_meV_per_atom": 0, "magnetic_order": "ferromagnetic", "kind_of_order_is_decided_in_this_method": false}, "notes_on_the_results": {"notes": ["Because of the f moments of Pu, none of the figures below is given as a value.", "They are fitted to E = −Σ J e·e over pairs of unit vectors, so a positive J favours parallel spins. There are 5 couplings, out to 8.8 Å, which take in those of longer bonds. They have as many terms as there are energies, so nothing tests the fit. The spins are Pu 5.0 μB, by the orders' net moments. Spin–orbit coupling is left out, and the functional describes the f moments of Pu badly, so what follows may be far from the truth.", "The chief couplings in meV, each with the first atom's number of such neighbours: Pu–Pu +0.23 (4 at 5.59 Å), −0.04 (2 at 5.61 Å), 0.00 (2 at 6.84 Å), 0.00 (4 at 8.37 Å), 0.00 (4 at 8.84 Å).", "All of one atom's couplings add up to: Pu +0.82 meV.", "In the model this order is stable against every small turn, so no spiral, canting or other order lies lower.", "In a classical Monte Carlo (UppASD) it orders at 1.3 K, against 3.2 K in mean field. In one direction its order has next to no stiffness, since its layers or chains are hardly coupled or since couplings cancel, and a lone layer or chain of such spins never quite orders. So the Monte Carlo's figure is only an estimate: the temperature at which the order spreads across the finite sample that was simulated, or across one of its layers. Whether and where the real crystal orders would depend on its anisotropy and on quantum fluctuations, which are left out. The Curie–Weiss temperature is +3.2 K for these classical spins.", "Magnons, by UppASD's linear spin-wave theory without anisotropy: their band is 0.73 meV wide, and the long waves' energy doesn't go as the square of their wavevector, so no stiffness is given for them.", "The remaining notes are on the crystal's structure and ground state.", "The crystal's relaxation began in space group P-3m1 with 12 atoms in the primitive cell, and didn't keep that symmetry.", "The ground state's moments on plutonium are the spins alone, without the orbital moments that spin–orbit coupling brings. The real moments on plutonium, and their order, may be quite different, or they may vanish.", "The magnetic order is undecided, since the lowest states are too close to rank with confidence.", "The gap depends on the order: in r²SCAN+U and on the same k-points, another state, with opposed spins and no net moment, has a gap that is 0.08 eV wider."]}, "run_times": {"this_property": ["r²SCAN+U single point, 8 runs (24 atoms, spin-polarised): from 16 s (36 k-points) to 48 s (32 k-points) on 16 vCPUs (Intel Xeon), summing to 4.5 min.", "r²SCAN+U single point, 2 runs (24 atoms, 24 k-points, spin-polarised): 1.8 to 3.2 min each on 4 vCPUs (Intel Xeon).", "UppASD, classical Heisenberg Monte Carlo temperature scan with the model's ground state and spin waves (1 spin and 8 couplings per cell, supercells of some thousands of spins): 54 s on 16 vCPUs (AMD EPYC).", "Together these used 1.8 vCPU-hours."]}}